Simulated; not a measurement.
{"formula": "Ag2HgSiTe4", "space_group": "I-42m", "property": "surface energy and band edges", "of": {"face": "(1 0 1)", "termination": "half a plane of Hg, with Te at 0.85 Å beneath it as cut"}, "method": {"name": "r²SCAN+rVV10 on a slab", "program": "dft"}, "notes": ["The cut leaves half of one plane on each side, and a face that ends in a whole plane can have very different values.", "The cut breaks 4.5 Ag–Te (2.75 Å) and 4.5 Hg–Te (2.87 Å) bonds per nm², for the two new faces together.", "The slab is bare and stoichiometric. A learned potential (PET-OMat) chose its cut and starting positions, from which r²SCAN+rVV10 relaxed it.", "The values leave out spin–orbit coupling.", "The remaining notes are on the crystal's structure and ground state.", "r²SCAN+rVV10 puts Cu's and Ag's filled d levels too high, so such a compound's gap is typically 0.6 to 1.1 eV too narrow, and can close.", "With spin–orbit coupling a gap in r²SCAN+rVV10 is usually too narrow, so it needn't be nearer the real one than the gap without."], "caution": "Some of these results are doubtful; see the notes after them.", "values": {"surface_energy_J_per_m2": null, "ionisation_energy_eV": null, "electron_affinity_eV": null}, "structure": {"cell": {"a": 6.278, "c": 12.58}, "sites": [["Ag", "4d", 0, 0.5, 0.25], ["Hg", "2a", 0, 0, 0], ["Si", "2b", 0, 0, 0.5], ["Te", "8i", 0.2271, 0.2271, 0.378]], "relaxed_in": "r²SCAN+rVV10", "starting_structure": "a calculated one, made by putting other elements into a structure from the Materials Project or the Crystallography Open Database and relaxing it with the learned potential PET-OMat", "slab": {"atoms": 48, "thickness_A": 16.9, "surface_cell": {"a": 6.28, "b": 14.06, "gamma": 90.0}}}, "ground_state": {"method": "r²SCAN+rVV10", "program": "dft", "energy_above_hull_meV_per_atom": 15, "magnetic_order": "none"}, "notes_on_the_results": {"notes": ["More than 3.5 Å below the face, neighbouring atoms move 0.5 Å against each other as the slab relaxes, so it may no longer be a piece of this crystal. So its figures are unreliable, and none is given as a value."], "on_the_method": {"known_error": "None applies, since it gives no value."}}, "run_times": {"this_property": ["The learned potential PET-OMat, first guess at the structure, which DFT may not use (8 atoms): 7 s on 4 vCPUs (Intel Xeon).", "The learned potential PET-OMat, screening and relaxations of candidate slabs, 3 runs (at most 128 atoms): from 40 s (1 face) to 6.9 min (13 faces) on 16 vCPUs, summing to 9.0 min.", "r²SCAN+rVV10 relaxation in a fixed cell, 5 runs (cell with vacuum): from 28 s (24 atoms, 16 k-points, 5 steps) to 1.9 min (48 atoms, 8 k-points, 7 steps) on 16 vCPUs (AMD EPYC), summing to 5.6 min.", "r²SCAN+rVV10 single point, 11 runs: from 24 s (32 atoms, 25 k-points, cell with vacuum) to 6.0 min (80 atoms, 28 k-points, cell with vacuum) on 16 vCPUs (AMD EPYC), summing to 19 min.", "r²SCAN+rVV10 single point, 6 runs: from 31 s (8 atoms, 160 k-points) to 48 s (16 atoms, 80 k-points) on 4 vCPUs, summing to 4.1 min.", "r²SCAN+rVV10 single point with band energies, 2 runs (bands at 16 k-points, cell with vacuum): 51 s (32 atoms, 25 k-points) and 2.3 min (40 atoms, 16 k-points) on 16 vCPUs (AMD EPYC).", "r²SCAN+rVV10 single point with band energies (8 atoms, 75 k-points, bands at 1 k-point): 9 s on 4 vCPUs (AMD EPYC).", "HSE06 single point with band energies, 2 runs (8 atoms, 75 k-points): 30 s (bands at 3 k-points) and 41 s (bands at 2 k-points) on 16 vCPUs (AMD EPYC).", "HSE06 single point, 3 runs: from 1.7 min (8 atoms, 75 k-points) to 20 min (24 atoms, 6 k-points, cell with vacuum) on 16 vCPUs, summing to 32 min.", "Together these used 19 vCPU-hours.", "These runs were for 4 cuts of its faces together."]}}